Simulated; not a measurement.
{"formula": "C3H5N3O5Sr", "space_group": "Ima2", "property": "relaxed structure and formation energy", "method": {"name": "r²SCAN+rVV10", "program": "dft", "known_error": "On molecular and organic crystals with hydrogen in our tests, none with a Hubbard U, it put 14 formation energies 0.1 eV per atom below their measured enthalpies, and made volumes 5% too small, on average. Its competing phases and elements may have used any of our builds. Put on one zero, their energies agreed within 0.13 meV per atom in nine of ten, but about one magnetic run in fifty ended in another state."}, "notes": ["A learned potential took the relaxation's first steps, and DFT finished it. No distortion of lower symmetry was looked for, except any that an order of spins or orbitals brings, so the crystal may be unstable against one.", "The hull is built from a list of measured and predicted phases of these elements, in the same method. Most of those were relaxed by a learned potential and then loosely by DFT, which in a few left the potential's cell as it was.", "The formation energy leaves out zero-point energy, which matters with so much hydrogen, and in our tests those of compounds rich in N–H bonds lay 0.06 to 0.19 eV per atom below their measured enthalpies.", "The groups are judged by their atoms' distances, and leave out bonds to metals.", "A label such as C1 counts that element's sites, in the structure's order.", "The formation energy is relative to fcc Sr (ferromagnetic in r²SCAN+rVV10, unlike the real metal; the moments lower that metal by about 8 meV per Sr atom), graphite, O₂ molecules, N₂ molecules and H₂ molecules.", "Our list of phases has no other structure of this formula, so none was compared.", "The gap in r²SCAN+rVV10 is typically 20 to 30% too narrow, by our tests."], "structure": {"cell": {"a": 14.45, "b": 6.94, "c": 6.115}, "sites": [["Sr", "4a", 0, 0, -0.0001], ["C", "4b", 0.25, 0.0311, 0.1386], ["C", "8c", 0.1669, 0.1828, 0.6345], ["O", "4b", 0.25, 0.6505, 0.6593], ["O", "8c", 0.0746, 0.6942, 0.8454], ["O", "8c", 0.0924, 0.0891, 0.6404], ["N", "4b", 0.25, 0.0852, 0.6352], ["N", "8c", 0.1673, 0.1251, 0.1301], ["H", "4b", 0.25, 0.5617, 0.1407], ["H", "8c", 0.0794, 0.5934, 0.9587], ["H", "8c", 0.137, 0.6981, 0.7811]], "relaxed_in": "r²SCAN+rVV10", "before_relaxation": {"source": "a calculated one from the Open Quantum Materials Database", "space_group": "Ima2", "cell": {"a": 14.449, "b": 6.876, "c": 6.101}, "sites": [["Sr", "4a", 0, 0, 0], ["C", "4b", 0.25, 0.0284, 0.1397], ["C", "8c", 0.1669, 0.1816, 0.6327], ["O", "4b", 0.25, 0.6562, 0.6668], ["O", "8c", 0.0746, 0.6932, 0.8441], ["O", "8c", 0.0915, 0.087, 0.6373], ["N", "4b", 0.25, 0.0825, 0.6361], ["N", "8c", 0.1673, 0.1238, 0.1277], ["H", "4b", 0.25, 0.5671, 0.1427], ["H", "8c", 0.0793, 0.5902, 0.96], ["H", "8c", 0.138, 0.6978, 0.7802]]}}, "values": {"formation_energy_eV_per_atom": -1.149, "energy_above_hull_meV_per_atom": 31, "cohesive_energy_eV_per_atom": 5.0, "band_gap_eV": 4.96, "gap_is_direct": true, "least_direct_gap_eV": 4.96, "density_g_per_cm3": 2.72, "volume_Å3_per_atom": 9.02, "magnetic_order": "none", "covalent_groups_of_non_metals_per_formula_unit": {"C3HN3O3": 1, "H2O": 2}, "dimensions_of_bonding": 3, "is_polar": true, "nearest_neighbours_Å": {"O–H": 0.98, "N–H": 1.02, "C–O": 1.26, "C–N": 1.33, "Sr–O": 2.56}, "neighbours": {"Sr": "6 O (2 at 2.56, 2 at 2.65 and 2 at 2.73 Å) and 2 N at 2.69 Å [SrO₆N₂ triangular dodecahedron; 2 more O at 3.26 Å]", "C1 and C2": "1 O at 1.26 to 1.27 Å and 2 N at 1.33 to 1.38 Å", "O1": "1 C at 1.27 Å", "O2": "2 H at 0.98 and 0.99 Å (104° apart) and 2 Sr at 2.56 and 2.73 Å (Sr–O–Sr 122°)", "O3": "1 C at 1.26 Å and 1 Sr at 2.65 Å", "N1": "1 H at 1.02 Å and 2 C at 1.38 Å (C–N–C 121°)", "N2": "2 C at 1.33 and 1.36 Å (119° apart) and 1 Sr at 2.69 Å", "H1": "1 N at 1.02 Å, facing 1 O at 2.00 Å (N–H···O 179°)", "H2": "1 O at 0.99 Å, facing 1 O at 1.70 Å (O–H···O 176°)", "H3": "1 O at 0.98 Å, facing 1 O at 1.82 Å (O–H···O 168°)"}, "lowest_mixture_of_other_formulas": [{"formula": "NH4CH2O2N", "space_group": "Ibam", "share_of_atoms": 0.404, "formation_energy_eV_per_atom": -0.731, "structure_is_from": "the Materials Project"}, {"formula": "SrCO3", "space_group": "Pnma", "share_of_atoms": 0.294, "formation_energy_eV_per_atom": -2.512, "structure_is_from": "the Materials Project"}, {"formula": "NH4HCO3", "space_group": "Pccn", "share_of_atoms": 0.147, "formation_energy_eV_per_atom": -0.965, "structure_is_from": "the Materials Project"}, {"formula": "N2", "space_group": "P4_2/mnm", "share_of_atoms": 0.088, "formation_energy_eV_per_atom": -0.047, "structure_is_from": "the Materials Project"}, {"formula": "C", "share_of_atoms": 0.066}], "energy_above_that_mixture_meV_per_atom": 31}, "notes_on_the_results": {"notes": ["Through its 6 O and 2 N, Sr shares corners with 4 Sr and 6 C. Through its 1 O and 2 N, each C shares corners with 2 Sr and 2 C (C–N–C 119 to 121°).", "No moments survive from a start with parallel spins.", "The band gap is direct, at the zone-boundary point k = (1, 0, 0). Here k is in the reciprocal axes of the conventional cell."]}, "run_times": {"relaxation_and_ground_state": ["The learned potential PET-MAD, first guess at the structure, which DFT may not use (34 atoms): 25 s on 4 vCPUs (AMD EPYC).", "r²SCAN+rVV10 single point, 2 runs (34 atoms): 18 s (128 k-points) and 19 s (32 k-points, spin-polarised) on 16 vCPUs (Intel Xeon).", "r²SCAN+rVV10 relaxation (34 atoms, 32 k-points, 7 steps): 19 s on 16 vCPUs (Intel Xeon).", "r²SCAN+rVV10 single point with band energies (34 atoms, 32 k-points, bands at 47 k-points): 24 s on 16 vCPUs (Intel Xeon).", "r²SCAN+rVV10 single point with band energies (34 atoms, 32 k-points, bands at 4 k-points): 23 s on 4 vCPUs (Intel Xeon).", "Together these used 25 vCPU-minutes."]}}